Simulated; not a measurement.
{"formula": "Rb3Rh2H9", "space_group": "P6_3/mmc", "property": "band gap", "method": {"name": "HSE06, without phonons or spin–orbit coupling, but for the values that name the coupling", "program": "dft", "known_error": "In our tests on 13 compounds of Ru, Rh or Os without moments, to which it gave under 2.3 eV, HSE06's gap was always wider than the measured one, by 0.35 eV on average."}, "notes": ["If this gap lies between the filled and the empty d levels of Rh, excitations within that shell can absorb light far below it."], "structure": {"cell": {"a": 5.955, "c": 14.841}, "sites": [["Rb", "2b", 0, 0, 0.25], ["Rb", "4f", "1/3", "2/3", 0.0876], ["Rh", "4f", "1/3", "2/3", 0.6652], ["H", "6h", 0.5357, 0.0714, 0.25], ["H", "12k", 0.2164, 0.4328, 0.5955]], "relaxed_in": "r²SCAN", "starting_structure": "a calculated one from the Alexandria database"}, "values": {"band_gap_eV": 3.56, "gap_type": "indirect", "valence_top_at": "Γ", "conduction_bottom_at": "M", "least_direct_gap_eV": 3.59, "least_direct_gap_at": "M", "band_gap_with_spin_orbit_eV": 3.56}, "ground_state": {"method": "r²SCAN", "program": "dft", "energy_above_hull_meV_per_atom": 0, "band_gap_eV": 2.39, "magnetic_order": "none"}, "notes_on_the_results": {"notes": ["Spin–orbit coupling doesn't change the gap in r²SCAN on this structure, and so is taken not to change HSE06's."]}, "run_times": {"this_property": ["HSE06 single point with band energies (28 atoms, 32 k-points, bands at 2 k-points): 31 s on 16 vCPUs (AMD EPYC).", "r²SCAN+SOC single point with band energies (28 atoms, 32 k-points, with a search for the band edges over many further k-points): 9 s on 16 vCPUs (AMD EPYC).", "Together these used 11 vCPU-minutes.", "Of these, the runs added for a study of the band edges with spin–orbit coupling (methods run: r²SCAN+SOC) used 2.4 vCPU-minutes.", "A calculation may also rest on runs that weren't added for it."]}}